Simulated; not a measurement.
{"step": "RuH2(PF3)4* → RuH2(PF3)3* + PF3*", "covered_by": "CH3CH(CH2)CH3*, 3 in the cell, or 1.9 a nm²", "abbreviations": {"CH3CH(CH2)CH3": "isobutyl, C4H9"}, "face": "RuAl(100)", "about": "Part of a network of reactions for the thermal atomic layer deposition of RuAl on itself. The slab was cut from the crystal at rev-vdW-DF2's lattice (a = 2.993 Å), and is 8.8 Å thick, with its lowest 57% of atoms held and Al outermost. In rev-vdW-DF2 it had the lowest surface energy of 8 endings of 5 low-index faces that aren't polar, each in its smallest cell, at chemical potentials midway between those of the film's equilibria with its two neighbouring solids. In rev-vdW-DF2's tests of this slab with Cl, CO and an adatom, a finer k-mesh than the energies' moved an energy of adsorption by up to 0.02 eV (0.9%), a wider cell (where the site was the same) by 0.02 eV (0.9%), and more held layers by 0.02 eV (1.2%), where the percentages are of those energies' mean size.", "method": "Plane-wave PAW DFT in our DFT code. rev-vdW-DF2 made the structures and vibrations, from starts that learned potentials proposed, and r²SCAN+rVV10, optB88-vdW and RPBE are single points on those structures. optB88-vdW is close kin to rev-vdW-DF2, so their agreement shows little. RPBE has no dispersion, so it binds large fragments too weakly, to the slab and to each other. A star marks what is adsorbed. Energies are electronic, with no zero-point energy unless they say so. PET-MAD ran with D3 dispersion. The slab is Al72Ru54, with its lowest 72 atoms held, in a cell of 1.61 nm² by 27.5 Å, with a dipole correction. Its k-mesh is 2×2 shifted for structures and 3×3 for energies, which are extrapolated from a Gaussian smearing of 0.2 eV. Each energy had a search for lower electronic states. rev-vdW-DF2's also tested for a magnet, and the other methods have spin only where it found one. In a bond or a structure the slab's atoms are marked (s) and the layer's (l), and z is from the slab's highest atom under the layer alone. Atoms count as bonded within 1.22 times the sum of their covalent radii plus 0.1 Å, and hollows of different stacking aren't told apart. Wavenumbers are with the slab held still, so by the reduced mass the stretch of a bond to one of its atoms is too low, by up to about half where that atom is much the lighter. The layer is held still too, so the stretch of a heavy atom's bond to one of its light atoms can be several times too low. The layer's copies are spectators, and whatever the equation names is added to them. Every structure has that same count, which stay whole on the slab but are arranged anew, and its energy is taken against the layer alone, as its own search arranged it, which needn't be the lowest way. What is added can squeeze the spectators into the rest of a small cell, which can cost more than on a wide face at this coverage. Only a metal atom that is added, bare or in a complex, may bond to spectators, and not if one of its ligands is their like. Any other bond to one counts as another species, and so as another step. Whether such a layer would form, or last at a process's temperature, isn't tested here. Each reactant and product is at its lowest found, in a cell of its own with the whole layer. But RuH2(PF3)4* was sought by landing the free molecule, so a lower form may lie behind a barrier. A path may pass through such a form, and the values still count from the given one.", "the_layer_alone_in_rev-vdW-DF2": {"copies_by_their_bonds": {"C to 1 Al": 3}}, "search": "The learned potential PET-MAD began 18 scans and 40 guesses with the bonds half made, tried tops in 96 further arrangements of the spectators, and refined the lowest. DFT tried 2 of its lowest paths, and a lower one may exist. Moves between sites, of the spectators too, are taken to be faster than the step.", "known_errors": ["Against 15 barriers of small molecules on Ru, Rh, Ir and NiAl, derived from measurements (three are those of functionals that match molecular beams, one of them RPBE), the mean absolute error was 0.41 eV (46% of the mean size) in rev-vdW-DF2, 0.50 (55%) in r²SCAN+rVV10, 0.35 (39%) in optB88-vdW and 0.16 (18%) in RPBE. On average rev-vdW-DF2 put the 7 from the gas 0.56 eV (77%) too low, the 5 splittings on the surface 0.29 eV (31%) too low and the 3 recombinations 0.28 eV (22%) too high. In rev-vdW-DF2, 29 differences between them of over 0.2 eV (0.87 on average) were 58% off, and 86% had the right sign. So rev-vdW-DF2 missed our pass mark (0.2 eV and 25%, with differences under 50% off and 85% right in sign). RPBE met it. Trends between faces are barely tested. No measured case had a halogen, a precursor or a large ligand, or was on Mo or a silicide.", "In all 26 whole reactions that were checked against tabulated enthalpies (of metal halides, carbonyls and RuO₄), all four methods put the way from the gaseous precursor to the film too far uphill, by a mean 1.6 to 1.9 eV a molecule (47% to 57% of the mean size). Their spread doesn't show this error, and how it's shared among the steps is unknown.", "That check is of clean faces. Among spectators only two values were checked, water's binding among O on Ru and CO's barrier to burning among O on Rh (with 0.44 of a layer, against the measured 0.5), and the mean absolute error was 0.18 eV (20% of the mean size) in rev-vdW-DF2, 0.33 (37%) in r²SCAN+rVV10, 0.18 (21%) in optB88-vdW and 0.27 (30%) in RPBE. These are too few for a pass.", "A lower arrangement may exist. A fragment that is no step's reactant has seldom had such a start.", "Of 161 random states and tops on covered faces, a search twice as long from another seed found one lower by over 0.1 eV for 29 (18%), by 1.12 eV at most, and only a higher one for 25. It found one for 1 of the 2 that had none.", "In 14 random cases with no spin in the narrower cells, VASP's r²SCAN+rVV10 gave the saddles' heights over their two ends within 0.008 eV of this program's on average (1.0% of their mean size), and 0.04 eV at worst."], "outcome": "The top is a saddle that was converged on DFT's forces, with a negative curvature along its mode. DFT relaxations from its two sides gave the structures before and after it. Those could stop at 0.05 eV/Å, so either may be a shelf and no true minimum.", "top_above_the_reactants_eV": {"covered": {"r²SCAN+rVV10": 0.84, "optB88-vdW": 0.5, "RPBE": 0.93}}, "top_above_the_free_molecule_eV": {"covered": {"r²SCAN+rVV10": -0.12, "optB88-vdW": -0.7, "RPBE": 1.4, "signs": "differ, but only by RPBE's"}}, "rates": {"about": "By transition-state theory, at kT/h over the highest in free energy of the top and the two sides, with no tunnelling, diffusion or count of equivalent paths. Where two fragments meet, a constant is per site, and is to be multiplied by both coverages. The adsorbate's atoms vibrate harmonically on a rigid slab, with imaginary modes and those under 50 cm⁻¹ raised to that, which understates the entropy of what is loosely bound. They leave out the layer's own vibrations and the entropy of its arrangements. The products apart have no energy here, so no rise to them is counted.", "°C": [200, 300, 400], "forward": {"rev-vdW-DF2_zero_point_change_to_the_top_eV": -0.1, "rev-vdW-DF2_prefactor_over_the_top_at_300_°C_per_s": "1.4e+13", "log10_rate_constant_per_s": {"rev-vdW-DF2": [7.9, 8.9, 9.6], "r²SCAN+rVV10": [5.2, 6.6, 7.7], "optB88-vdW": [8.9, 9.7, 10.3], "RPBE": [4.3, 5.9, 7.0], "range": [4.6, 3.8, 3.3], "range_without_RPBE": [3.7, 3.1, 2.6]}}, "from_the_gas": {"about": "Of an ideal gas that is trapped at every collision, and then either leaves or takes this step, on 15 sites a nm². It assumes a free way to where the path begins, which may be a ready hole in the layer, so the real chance may be orders of magnitude lower.", "collisions_per_site_and_s_at_10_Pa": [3800.0, 3400.0, 3200.0], "log10_chance_per_collision_if_the_way_in_is_free": {"rev-vdW-DF2": [-1.2, -1.7, -2.0], "r²SCAN+rVV10": [-3.0, -3.2, -3.3], "optB88-vdW": [0.0, 0.0, 0.0], "RPBE": [-19.2, -16.6, -14.7], "range": [19.2, 16.6, 14.7], "range_without_RPBE": [3.0, 3.2, 3.3]}}}, "in_rev-vdW-DF2": {"apart": {"RuH2(PF3)4*": "no bond to the slab"}, "along_the_path": {"before": {"eV_against_the_top_on_the_structures_mesh": -0.4, "parting_Ru1–P7_Å": 2.26, "bonded": "no bond to the slab"}, "top": {"eV_against_the_top_on_the_structures_mesh": 0.0, "parting_Ru1–P7_Å": 2.61, "bonded": "H to 1 Al"}, "after": {"eV_against_the_top_on_the_structures_mesh": -2.74, "parting_Ru1–P7_Å": 4.99, "bonded": "Ru to 2 Al; F to 1 Al (×3); H to 1 Al (×2)"}}, "at_the_top": {"bonds_to_the_slab_Å": {"H19–Al(s)": [1.89]}, "own_bonds_Å": {"Ru1–P3": 2.23, "F2–P3": 1.58, "P3–F4": 1.58, "P3–F5": 1.58, "Ru1–P7": 2.61, "F6–P7": 1.59, "P7–F8": 1.61, "P7–F9": 1.6, "Ru1–P11": 2.25, "F10–P11": 1.59, "P11–F12": 1.59, "P11–F13": 1.58, "Ru1–P15": 2.23, "F14–P15": 1.6, "P15–F16": 1.59, "P15–F17": 1.58, "Ru1–H18": 1.73, "Ru1–H19": 1.72}, "bader_charge_e": -1.0, "bader_charges_e": {"Ru1": 0.18, "F2": -0.79, "P3": 2.35, "F4": -0.8, "F5": -0.8, "F6": -0.8, "P7": 2.3, "F8": -0.78, "F9": -0.8, "F10": -0.83, "P11": 2.35, "F12": -0.82, "F13": -0.79, "F14": -0.84, "P15": 2.3, "F16": -0.83, "F17": -0.79}, "work_function_eV": {"the_layer_alone": 3.76, "with_it": 4.04}, "wavenumbers_cm-1": "142i 22 24 30 31 34 40 44 48 56 57 65 71 74 85 86 114 125 169 184 189 193 199 208 233 276 280 305 319 327 332 341 347 360 362 438 461 476 492 590 639 648 715 725 741 756 764 768 781 792 801 814 817 830 845 1378 1496", "to_the_nearest_spectators_Å": ["F10–H(l) 2.42", "F12–H(l) 2.57", "F12–H(l) 2.61"], "structure_Å": "Ru1 0.00 0.00 3.02; F2 -0.64 -1.75 5.79; P3 -1.16 -1.36 4.35; F4 -2.65 -1.00 4.75; F5 -1.43 -2.83 3.83; F6 1.09 2.90 4.41; P7 1.38 1.37 4.77; F8 1.83 1.62 6.30; F9 2.86 1.28 4.18; F10 -1.39 3.02 2.39; P11 -1.57 1.61 3.11; F12 -3.00 1.27 2.51; F13 -2.06 2.16 4.50; F14 3.09 -1.11 2.21; P15 1.72 -1.42 2.98; F16 1.49 -2.87 2.37; F17 2.37 -1.90 4.34; H18 0.84 0.98 1.88; H19 -0.79 -0.75 1.69; Al(s) -1.01 -0.97 -0.18; H(l) 0.02 4.98 2.26; H(l) -5.28 2.45 2.49; H(l) -4.33 -0.97 2.45"}}, "notes": ["The clean face's top is no saddle.", "Past the top further bonds part, to give RuH2(PF2)2(PF3)* + PF3* + 2 F*, so the path doesn't end at the equation's products.", "In RPBE the reactant lies above the free molecule at this structure, so barriers and rates from that state mean little there."], "doubts": ["The barrier to getting through the layer from the gas has no estimate here, and may be what limits this step.", "Some of these results are doubtful; see the notes after them."], "notes_on_the_results": {"doubts": ["In rev-vdW-DF2 2 of 6 starts of RuH2(PF3)4* didn't stay as they were. The lowest of those became RuH2(PF2)2(PF3)2* + 2 F*, 4.36 eV below the given state, which may be short-lived."]}, "run_times": ["a search for a fragment's layers with the learned potential PET-MAD (269 atoms): 10,760 s on 16 vCPUs (AMD EPYC).", "anneals by molecular dynamics, and relaxations with a learned potential, and not DFT (165 atoms): 103 s on one shared H100.", "relaxations with a learned potential, and not DFT (165 atoms): 2 s on one shared H100.", "rev-vdW-DF2 relaxation of a slab in our DFT code, 4 runs (165 atoms): 365 to 1,271 s each on 16 vCPUs (AMD EPYC, Intel Xeon).", "rev-vdW-DF2 single point on a slab in our DFT code, with a search for lower electronic states, 3 runs (165 to 184 atoms): 56 to 563 s each on 16 vCPUs (AMD EPYC, Intel Xeon).", "a search for a fragment's poses with the learned potential PET-MAD (145 atoms): 1,086 s on 16 vCPUs (AMD EPYC).", "a search for a step's saddles with the learned potential PET-MAD, 2 runs (145 to 184 atoms): 4,252 to 4,517 s each on 16 vCPUs (AMD EPYC, Intel Xeon).", "a search for a fragment's poses among spectators with the learned potential PET-MAD (184 atoms): 713 s on 16 vCPUs (Intel Xeon).", "rev-vdW-DF2 search for a saddle and its ends in our DFT code, with the learned potential PET-MAD choosing the steps (184 atoms): 3,853 s on 16 vCPUs (AMD EPYC).", "r²SCAN+rVV10 single point on a slab in our DFT code, with a search for lower electronic states, 2 runs (165 to 184 atoms): 255 to 393 s each on 16 vCPUs (AMD EPYC).", "optB88-vdW single point on a slab in our DFT code, with a search for lower electronic states, 2 runs (165 to 184 atoms): 97 to 126 s each on 16 vCPUs (AMD EPYC).", "RPBE single point on a slab in our DFT code, with a search for lower electronic states, 2 runs (165 to 184 atoms): 69 to 137 s each on 16 vCPUs (AMD EPYC, Intel Xeon).", "rev-vdW-DF2 force constants of an adsorbate by finite differences in our DFT code, 4 runs (184 atoms): 618 to 2,611 s each on 16 vCPUs (AMD EPYC, Intel Xeon)."]}